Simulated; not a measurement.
{"formula": "CeH2CP2O6", "space_group": "C2/m", "property": "dielectric response", "method": {"name": "r²SCAN+U (U = 1 eV on Ce) perturbation theory, at 0 K", "program": "dft", "known_error": "In our tests against measurements, in r²SCAN without a U, electronic permittivities under 5, in transition metals' compounds, were typically 10% off (4 crystals), and static ones under 20 were 4% off (85, mostly measured at room temperature), but no tested crystal was molecular or hydrogen-bonded."}, "notes": ["Harmonic stretches of bonds to H lie several per cent above the real ones.", "Any group that turns in the real crystal, and would add to the static permittivity, is held here in one orientation.", "The indices and the reflectance, at normal incidence, hold well below the gap and above the vibrations, and the polarisability is by Clausius and Mossotti's relation. A single permittivity is a mean over directions, and the single index and the reflectance follow from the mean electronic permittivity. The principal indices are listed lowest first, and the birefringence is their spread.", "Tensors have x along a and y in the plane of a and b, and a Born tensor is that of the atom at its site's listed position, with a row for each direction of the field. An element's sites are numbered in the structure's order.", "The listed frequencies are harmonic, at Γ and transverse, with each degenerate set given once. Stability away from Γ wasn't calculated.", "The remaining notes are on the crystal's structure and ground state.", "In our tests on UO₂, CeO₂ and CeF₃, the gap in r²SCAN+U was about 1 to 3 eV too narrow (against the measured gaps in Chen and Kaltsoyannis, J. Phys. Chem. C 126, 11426, 2022; Lukens et al., Chemical Science, 2023; and Itoh et al., Journal of Luminescence, 2009)."], "structure": {"cell": {"a": 8.391, "b": 13.757, "c": 5.347, "beta": 113.01}, "sites": [["Ce", "4g", 0, 0.233, 0], ["H", "4i", 0.0916, 0, 0.7566], ["H", "4i", 0.3102, 0, 0.982], ["C", "4i", 0.2244, 0, 0.7662], ["P", "8j", 0.2471, 0.3849, 0.369], ["O", "8j", 0.055, 0.362, 0.2903], ["O", "8j", 0.1449, 0.1192, 0.3266], ["O", "8j", 0.1966, 0.1925, 0.7909]], "relaxed_in": "r²SCAN+U (U = 1 eV on Ce)", "starting_structure": "a calculated one from the Materials Project"}, "values": {"static_permittivity": 10.0, "electronic_permittivity": 3.81, "ionic_permittivity": 6.22, "refractive_index": 1.95, "principal_refractive_indices": [1.876, 1.917, 2.06], "birefringence": 0.184, "reflectance_below_the_gap": 0.104, "electronic_polarisability_Å3_per_formula_unit": 16.4, "static_permittivity_tensor": [[12.5, 0, 1.7], [0, 6.98, 0], [1.7, 0, 10.6]], "electronic_permittivity_tensor": [[3.67, 0, 0.3], [0, 3.67, 0], [0.3, 0, 4.09]], "born_charges_e": [{"site": "Ce", "mean": 5.2, "tensor": [[5.55, 0, 0.43], [0, 4.3, 0], [0.18, 0, 5.75]]}, {"site": "H1", "mean": 0.13, "tensor": [[0.15, 0, 0.06], [0, 0.09, 0], [-0.02, 0, 0.14]]}, {"site": "H2", "mean": 0.1, "tensor": [[0.19, 0, -0.02], [0, 0.06, 0], [0.08, 0, 0.04]]}, {"site": "C", "mean": -1.03, "tensor": [[-0.71, 0, -0.04], [0, -1.46, 0], [-0.16, 0, -0.93]]}, {"site": "P", "mean": 3.79, "tensor": [[3.07, -0.07, 0.38], [0.83, 3.73, -0.48], [0.87, 0.83, 4.56]]}, {"site": "O1", "mean": -1.79, "tensor": [[-1.83, -0.52, -0.54], [-0.6, -1.79, -0.51], [-0.59, -0.93, -1.75]]}, {"site": "O2", "mean": -2.13, "tensor": [[-1.15, 0.13, -0.54], [0.04, -1.66, 0.97], [-0.63, 0.95, -3.59]]}, {"site": "O3", "mean": -2.06, "tensor": [[-2.68, 0.41, 0.49], [0.3, -1.78, -0.58], [0.32, -0.81, -1.72]]}], "infrared_active_frequencies_cm-1": [112, 115, 139, 184, 194, 232, 238, 268, 281, 303, 319, 362, 388, 426, 461, 471, 496, 573, 604, 715, 775, 832, 949, 955, 985, 1020, 1053, 1065, 1171, 1208, 1393, 3025, 3080], "permittivity_that_each_adds": [0.12, 0.06, 2.27, 0.0, 1.02, 0.24, 0.11, 0.22, 0.25, 0.12, 0.08, 0.31, 0.0, 0.06, 0.18, 0.1, 0.1, 0.17, 0.03, 0.02, 0.01, 0.04, 0.11, 0.17, 0.01, 0.06, 0.33, 0.0, 0.0, 0.02, 0.0, 0.0, 0.0], "other_optical_frequencies_cm-1": [87, 88, 105, 136, 144, 163, 169, 200, 203, 242, 246, 262, 291, 329, 338, 372, 448, 463, 499, 499, 539, 637, 726, 786, 840, 951, 987, 995, 1030, 1037, 1069, 1112, 1208, 1414, 3024, 3079], "highest_polar_longitudinal_frequency_cm-1": 3081}, "ground_state": {"method": "r²SCAN+U", "program": "dft", "energy_above_hull_meV_per_atom": 124, "magnetic_order": "none"}, "notes_on_the_results": {"notes": ["Of the 6.22 that the ions add to the mean permittivity, 2.27 comes from the vibration at 139 cm⁻¹ (kinetic energy 46% O and 41% Ce) and 1.02 from that at 194 cm⁻¹ (48% O and 39% Ce). The lowest vibration that adds 0.1 or more is at 112 cm⁻¹ (57% O, 18% C and 12% Ce), and adds 0.12. The polar vibrations' mean frequency, weighted by what each adds and taken over inverse squares, is 186 cm⁻¹.", "The lowest optical vibration's kinetic energy is 43% O, 30% Ce and 23% P, and the highest one's 91% H.", "The structure's symmetry forbids piezoelectricity."]}, "run_times": {"this_property": ["r²SCAN+U DFPT Γ-point phonons, permittivity and Born charges with their ground state (24 atoms, 63 k-points, 128-point k-mesh for the field's response in a reduced basis): 22 min on 16 vCPUs (Intel Xeon)."]}}